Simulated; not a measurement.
{"formula": "NH4SbO2", "space_group": "P2_1/c", "property": "refractive index and optical absorption", "method": {"name": "r²SCAN+rVV10 by independent particles, moved to HSE06's gap, without excitons, local fields, phonons or spin–orbit coupling", "program": "dft", "known_error": "In our tests on 54 crystals with direct gaps over 1.2 eV, it missed the refractive index measured below the gap by 3% on average, while Abbe numbers were about a quarter too high, and absorption near the edge was often only half the measured."}, "notes": ["Local fields would lower the index and the absorption most for light polarised perpendicular to its chains. If p, d or f levels of Sb form a band edge, spin–orbit coupling mixes them, which can brighten a weak or forbidden transition, though not one that parity forbids, and can shrink the spread between polarisations.", "The onsets share the error of HSE06's gap. In our tests on 150 semiconductors to which it gave 1 to 4 eV, HSE06 missed the measured gap by 0.3 eV on average, and was up to about 1 eV too narrow in ionic ones.", "Coordinates of k are in the reciprocal axes of the conventional cell.", "The remaining notes are on the crystal's structure and ground state.", "The gap in r²SCAN+rVV10 is typically 20 to 30% too narrow, by our tests."], "structure": {"cell": {"a": 5.283, "b": 4.773, "c": 12.63, "beta": 92.69}, "sites": [["N", "4e", 0.2472, 0.2466, 0.005], ["H", "4e", 0.0916, 0.2489, 0.0525], ["H", "4e", 0.2417, 0.0633, 0.9586], ["H", "4e", 0.2407, 0.0736, 0.4563], ["H", "4e", 0.4148, 0.2495, 0.0508], ["Sb", "4e", 0.2645, 0.724, 0.2485], ["O", "4e", 0.2336, 0.7438, 0.8985], ["O", "4e", 0.3696, 0.1786, 0.7519]], "relaxed_in": "r²SCAN+rVV10", "starting_structure": "a guess, made by putting other elements into another crystal's structure, and relaxing or resizing it with learned potentials"}, "values": {"refractive_index_at_long_wavelengths": 1.89, "electronic_permittivity": 3.58, "refractive_index_at_589_nm": 1.95, "refractive_index_at_589_nm_by_polarisation": {"at 31° from c": 1.85, "at 28° from a": 1.99, "along b": 2.0}, "birefringence_at_long_wavelengths": 0.128, "birefringence_at_589_nm": 0.151, "abbe_number": 23, "onset_of_direct_absorption_at_1_per_μm_eV": 4.27, "onset_above_band_gap_eV": 0.38, "onset_of_direct_absorption_at_10_per_μm_eV": 4.52, "direct_absorption_at_589_nm_per_μm": 0, "efficiency_of_an_ideal_solar_cell_0.5_μm_thick_by_direct_absorption_percent": 0.0}, "ground_state": {"method": "r²SCAN+rVV10", "program": "dft", "energy_above_hull_meV_per_atom": 0, "magnetic_order": "none"}, "notes_on_the_results": {"notes": ["Every transition is moved up by 0.73 eV, which makes the least direct gap 4.27 eV, as in HSE06. The band gap in HSE06 is 3.89 eV, and without phonons nothing is absorbed between the two.", "The transition across r²SCAN+rVV10's least direct gap, at a point near k = (0.49, 0.33, 0.06), is weak: its Kane energy 2|p|²/m is 0.69 eV, as a mean over polarisations. The first transition at that point whose mean Kane energy is 1 eV or more lies 0.28 eV higher.", "Some polarisation reaches 1 per μm at 4.27 eV, and at 4.61 eV all of them do, a spread of 0.34 eV. The first polarisation lies at 9° from a and the last at 15° from c, 87° apart.", "Up to 11 eV, the mean ε₂, smoothed by 0.1 eV, has peaks of 3.0 at 4.9 eV, 3.1 at 5.9 eV, 4.0 at 6.9 eV and 3.0 at 9.1 eV."]}, "run_times": {"this_property": ["HSE06 single point with band energies (32 atoms, 18 k-points, bands at 7 k-points): 10 s on 16 vCPUs (AMD EPYC).", "r²SCAN+rVV10 single point with independent-particle optics (32 atoms, 60 k-points, 30-point k-mesh for the optics, 150 bands, k·p interpolation between the k-points): 15 s on 16 vCPUs (AMD EPYC).", "r²SCAN+rVV10 single point with independent-particle optics (32 atoms, 60 k-points, 1 k-point for the optics, 49 empty bands): 8 s on 16 vCPUs (AMD EPYC).", "Together these used 8.8 vCPU-minutes."]}}